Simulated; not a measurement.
{"material": "amorphous Al₄₉Si₃₄La₁₇ oxynitride with 8% N", "nominal_atomic_percent": {"Al": 18.8, "La": 6.52, "N": 4.93, "O": 56.69, "Si": 13.05}, "how_its_cells_were_made": "The learned potential PET-MAD-S 1.6 cooled 6 melts of about 100 atoms (starting temperature 3900 to 4400 K) at 85 to 96 K/ps, with its pressure corrected to DFT's, to 45% of their starting temperature, and then to 300 K in a few ps. VASP, in r²SCAN+rVV10 without spin, then relaxed each glass's atoms and volume at 0 K. Springs kept the hot anions from pairing. So fast a quench leaves more disorder than a real glass has, and the composition may really crystallise or unmix.", "cell": "Number 3 of 6. One cell's values scatter about the glass's.", "atoms_in_the_cell": {"Al": 19, "La": 6, "N": 5, "O": 56, "Si": 13}, "structure": {"method": "A learned potential's quench, last relaxed in r²SCAN+rVV10 by our DFT code.", "cubic_cell_side_angstrom": 10.683, "positions_angstrom": {"Al": [[5.54, 2.52, 0.8], [9.89, 2.04, 7.21], [6.89, 3.62, 3.2], [3.81, 1.59, 7.3], [3.39, 2.13, 10.06], [2.25, 1.08, 4.46], [1.27, 8.26, 8.45], [1.49, 6.65, 5.43], [7.65, 9.26, 10.62], [8.24, 9.93, 6.2], [9.91, 2.68, 3.88], [1.36, 0.28, 8.39], [1.04, 9.51, 0.64], [10.36, 10.68, 3.11], [1.86, 4.64, 3.93], [7.52, 2.26, 5.89], [4.95, 10.25, 5.97], [9.82, 4.72, 2.03], [3.92, 7.6, 7.08]], "La": [[8.69, 6.44, 4.84], [3.94, 5.33, 9.34], [3.09, 8.08, 3.25], [9.56, 1.61, 10.57], [5.08, 4.56, 5.59], [4.32, 9.67, 9.65]], "N": [[8.12, 0.93, 7.13], [4.54, 1.01, 0.55], [1.55, 4.97, 5.92], [2.98, 0.97, 8.76], [4.22, 6.32, 1.12]], "O": [[7.14, 2.11, 9.33], [2.55, 4.22, 1.96], [7.92, 0.15, 0.78], [1.57, 9.93, 4.53], [9.84, 10.25, 5.51], [2.94, 7.55, 5.68], [0.54, 1.42, 3.79], [10.55, 1.07, 8.64], [6.66, 10.2, 5.4], [1.57, 6.44, 3.68], [2.18, 1.77, 0.9], [9.2, 5.13, 0.39], [2.5, 2.95, 4.71], [9.23, 2.68, 5.55], [6.91, 2.16, 1.86], [0.52, 7.93, 1.12], [8.64, 3.68, 2.9], [2.24, 3.67, 10.06], [9.22, 3.31, 8.37], [5.63, 7.89, 2.74], [3.8, 5.29, 3.73], [0.98, 2.24, 6.72], [0.18, 7.78, 5.65], [3.42, 3.31, 7.14], [1.19, 9.61, 7.17], [9.06, 9.38, 9.49], [10.0, 8.97, 3.18], [6.5, 10.31, 2.86], [5.97, 8.4, 0.19], [8.06, 7.01, 9.34], [4.77, 3.3, 10.09], [2.73, 9.8, 1.24], [4.73, 9.17, 4.56], [2.85, 7.5, 8.55], [6.43, 2.58, 4.58], [7.52, 8.17, 4.4], [3.35, 0.83, 3.14], [6.81, 5.15, 4.2], [1.41, 9.59, 9.62], [8.47, 8.22, 1.13], [0.08, 0.1, 1.32], [8.42, 8.4, 7.09], [3.52, 0.72, 5.81], [6.92, 3.56, 7.06], [0.12, 3.39, 1.07], [8.84, 1.01, 3.12], [0.22, 4.14, 3.47], [5.49, 1.06, 7.41], [6.62, 10.22, 9.23], [7.13, 4.7, 9.48], [9.6, 6.41, 2.67], [5.26, 3.86, 2.08], [6.85, 6.07, 0.94], [10.51, 7.37, 8.44], [4.84, 6.12, 7.35], [4.64, 9.15, 7.33]], "Si": [[9.05, 8.06, 8.56], [7.51, 0.68, 2.24], [1.68, 3.35, 0.87], [9.79, 7.89, 1.98], [5.72, 7.2, 1.28], [4.07, 5.0, 2.16], [1.98, 3.43, 6.24], [3.28, 0.64, 1.59], [7.92, 5.81, 10.43], [0.51, 9.38, 5.65], [7.63, 3.51, 8.52], [6.88, 0.82, 8.29], [6.26, 9.08, 3.93]]}}, "density": {"method": "The volume that VASP's r²SCAN+rVV10 gave after the learned potential's quench.", "known_error": "It was 4% from the measured density (root mean square) in 45 oxide glasses and dense films.", "g_per_cm3": 3.65}, "thermal_conductivity": {"method": "Calculated by the harmonic theory of Allen and Feldman, in r²SCAN+rVV10 without spin, by our plane-wave PAW DFT code. That relaxed the cell's atoms again at its volume, to 0.003 eV/Å, and found its force constants by perturbation theory, at 500 eV and Γ. They were interpolated to 4×4×4 wavevectors, with the long-ranged forces of the Born charges. A mode's diffusivity sums its couplings to the others by the heat flux, and we gave that sum's delta function a Gaussian's standard deviation of 1.5 meV, which is four spacings of the lower half of the modes. The modes have Bose–Einstein statistics, and the structure is frozen at every temperature. Anharmonicity, the long free paths of sound waves, any electrons' heat and a film's interfaces are left out.", "known_error": "It usually reads low, and it failed its check on films. For about 55 bulk oxide glasses at room temperature, it gave a median 0.8 of the measured value, and 0.65 to 1.1 for eight in ten. About a quarter of those were measured as diffusivities, which we multiplied by our own heat capacities. For 19 oxide and nitride films the median was 0.8 too, but that range was 0.5 to 1.6, and it predicted the changes between one laboratory's films no better than assuming none. In–Zn and In–Ga–Zn oxides read 0.45 to 0.75, and no oxide of Hf or Zr could be checked. Other temperatures are nearly unchecked, and the cold values can be much lower still, as Si₃N₄'s was at 100 K.", "at_300_k_w_per_m_k": 0.975, "along_x_y_and_z_at_300_k_w_per_m_k": [0.93, 1.0, 0.991], "by_temperature_w_per_m_k": {"100 K": 0.416, "150 K": 0.621, "200 K": 0.777, "250 K": 0.891, "300 K": 0.975, "400 K": 1.09, "500 K": 1.15, "600 K": 1.19}}, "dielectric_response": {"method": "Perturbation theory in r²SCAN+rVV10 by our DFT code, on a shifted 2×2×2 mesh, with the ions' part from the harmonic modes at Γ. One soft mode can dominate that part in a cell.", "known_error": "These weren't themselves checked against measurements. In 356 oxide cells both constants were a median 2% above those of a method in VASP, whose static constant erred by about 25% against measured oxides. That one was 1.6 to 1.8 times too high for five of nine films with much La or Zr, and only 0.4 to 0.6 of the four highest measured constants, those of Nb₂O₅, SrTa₂O₆, LaLuO₃ and a bismuth borate.", "electronic_dielectric_constant": 3.02, "static_dielectric_constant": 11.4, "mean_born_charges_e": {"Al": 2.76, "La": 3.97, "N": -2.18, "O": -1.91, "Si": 3.2}}, "run_times": ["r²SCAN+rVV10 relaxation, perturbation theory with a field and Allen–Feldman sums in our DFT code (99 atoms): 431 s on 16 vCPUs (AMD EPYC)."]}